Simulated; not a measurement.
{"material": "amorphous SiO₂/largely crystalline HfO₂ with an oxide layer of 75% Ta and 25% Lu", "family": "dipole layers between amorphous silica and largely crystalline hafnia", "design": {"dopant": "Lu", "codopant": "Ta", "share": 75}, "added_cations_1e14_per_cm2": {"Lu": 1.81, "Ta": 5.44}, "method": "Learned potentials made this structure. NEP89 quenched the two films, and PET-MAD relaxed them, and then, with every mass set to 25 u, melted the middle of the stack at 5000 K, held it at 3200 K for 4.5 ps, cooled it to 1400 K in 9 ps and then to 100 K, and relaxed it. r²SCAN at 500 eV (PAW, Γ point, dipole correction) then relaxed it for up to 12 steps, towards 0.12 eV/Å. Atoms tagged 0 stayed where the potentials put them, and those tagged 2 moved as one body. The undoped stacks' and crystalline oxides' values were calculated beforehand in the DFT code, with the same PAW files. A threshold shift is the vacuum step of a blank, which is the same stack with a layer of HfO₂, less this stack's.", "check_against_measurements": "This method missed its check: for six elements, differences between mean shifts were 0.32 V off, where 0.25 was allowed and predicting no change gives 0.44. That supports a large change's direction, and not its size. The other quantities are unchecked. No measured shift was compared for Lu.", "limits": "There is no silicon channel, gate metal or fixed charge, and the layer was put at the interface by hand. The potentials have no explicit long-range electrostatics. PET-MAD's energies favour large dipoles more than r²SCAN's do, so it probably exaggerates differences between layers. The slab's free faces can set its gap. The melt's height is fixed by an assumed volume for each oxide, which the added thickness mostly repeats.", "note": "This is one small glass. Its step scatters from glass to glass by 0.6 to 1.2 V, depending on the layer, so only the mean of many is a prediction. A state's shares are as the DFT code divides it among the atoms, and another division would give other shares.", "zero_of_the_shifts": "The blank only adds HfO₂ to HfO₂, which should shift nothing, yet its vacuum step lies 0.26 ± 0.05 V from that of the stack with no layer, for an unknown cause. So the zero of these shifts is unsure by about that much, and those from the blank were mostly more negative than the measured ones.", "threshold_shift_of_all_cells_V": {"mean": 0.035, "standard_error": 0.078, "cells": 127, "mean_from_the_stack_with_no_layer": 0.296}, "r2SCAN": {"vacuum_step_hafnia_less_silica_eV": -0.625, "slab_gap_eV": 3.455, "highest_filled_state_shares": {"O": 0.94, "Si": 0.0, "Hf": 0.06, "Ta": 0.0, "Lu": 0.0}, "lowest_empty_state_shares": {"O": 0.35, "Si": 0.01, "Hf": 0.07, "Ta": 0.56, "Lu": 0.0}, "threshold_shift_V": -0.959, "largest_force_left_eV_per_angstrom": 1.186, "dopants": {"Lu": {"effective_coordination_number": 4.94, "oxygen_bond_angstrom": 2.181, "share_of_its_oxygens_on_Si": 0.56, "share_of_its_oxygens_on_Hf": 0.22}, "Ta": {"effective_coordination_number": 4.88, "oxygen_bond_angstrom": 1.938, "share_of_its_oxygens_on_Si": 0.26, "share_of_its_oxygens_on_Hf": 0.7}}, "Si_O_Si_bridges": 41, "oxygens_on_one_Si": 15, "O_O_bonds": 0}, "structure_from_the_learned_potentials": {"cell_angstrom": [10.5, 10.5, 30.0], "elements": "O O Si O O O O Si O O O Si O O O Si O Si Si O O O O O O O Si O Si Si O O O Si O O Si O Si O Si O O O O Si O O Si O Si O O O O Si O O Si O O Si Si O O Si Si O Si Si O O O Hf O Hf O Hf Hf Hf Hf Hf O O O O O Hf O O O O O O O Hf O Hf O Hf O Hf O O Hf O Hf O Hf O O O Hf O O O O Hf O O O O O Hf O Hf Hf O O O Hf O Hf O O O O Hf O Hf O O O O O O O O O Ta O Lu O O Ta O O O Ta O O O O O Ta Ta Lu O O Ta", "tags": "01110110011110011111010011011001010100000110011000001100011110110000110111122212122222121112121122212221112212111122212212121121121111112222212111111111111111111111111111", "positions_angstrom": [[8.967, 6.445, 8.425], [8.041, 9.767, 12.855], [3.104, 3.381, 11.59], [5.007, 6.98, 9.824], [9.405, 0.626, 8.311], [8.205, 4.995, 13.188], [9.274, 4.912, 10.599], [9.169, 3.607, 6.556], [5.308, 5.463, 5.598], [2.341, 2.734, 12.863], [6.305, 1.882, 16.962], [1.873, 3.153, 18.149], [5.894, 0.252, 11.463], [7.286, 8.563, 8.189], [1.901, 3.538, 7.838], [0.106, 1.979, 15.929], [8.467, 0.505, 10.673], [2.069, 4.374, 9.174], [9.663, 10.48, 9.737], [2.655, 9.396, 9.801], [4.008, 9.13, 7.678], [3.659, 4.718, 9.364], [6.119, 5.39, 8.03], [0.86, 5.498, 9.099], [3.143, 0.563, 11.502], [8.674, 6.675, 16.861], [3.455, 10.267, 8.674], [6.315, 5.261, 11.12], [1.854, 10.152, 11.002], [6.698, 5.622, 6.478], [3.082, 10.198, 5.516], [0.6, 0.456, 10.317], [2.336, 0.606, 7.85], [1.293, 3.69, 13.65], [7.866, 4.524, 6.131], [0.436, 2.731, 14.573], [9.377, 0.523, 6.684], [7.292, 7.122, 6.123], [1.704, 3.716, 6.236], [3.676, 7.601, 5.382], [1.979, 0.696, 6.255], [1.113, 9.314, 12.154], [5.875, 7.714, 12.317], [3.804, 6.419, 7.562], [4.608, 0.813, 9.196], [3.702, 5.344, 13.615], [7.403, 1.99, 12.614], [8.884, 2.026, 6.232], [8.414, 7.812, 9.1], [9.402, 3.874, 8.142], [4.685, 5.792, 8.753], [0.396, 0.261, 6.107], [1.968, 3.364, 10.438], [2.313, 4.76, 14.393], [2.661, 4.949, 5.673], [9.754, 5.168, 9.046], [0.123, 4.007, 5.874], [9.906, 6.862, 12.28], [7.468, 0.555, 11.947], [3.294, 6.929, 13.848], [7.607, 7.466, 10.458], [7.172, 8.71, 6.555], [9.48, 5.296, 12.183], [4.564, 2.611, 11.306], [8.358, 9.813, 6.186], [4.127, 9.036, 6.061], [3.829, 6.07, 5.98], [2.122, 2.226, 5.679], [6.184, 6.839, 10.948], [4.594, 0.994, 10.863], [5.762, 9.239, 5.889], [9.598, 8.844, 9.561], [10.072, 6.732, 19.174], [8.799, 5.531, 20.429], [8.766, 4.319, 18.695], [3.825, 9.417, 23.083], [0.324, 5.536, 24.563], [2.072, 1.581, 24.186], [9.958, 8.615, 13.045], [7.321, 4.173, 23.093], [5.945, 8.657, 19.932], [2.074, 6.833, 24.191], [9.063, 5.583, 22.611], [7.325, 7.981, 24.618], [9.061, 0.333, 22.6], [0.323, 7.979, 24.613], [4.634, 7.099, 20.085], [0.323, 4.17, 23.088], [2.175, 7.044, 19.484], [0.112, 9.098, 17.748], [7.293, 4.383, 21.009], [5.576, 8.303, 22.802], [3.497, 4.896, 12.05], [2.072, 5.582, 22.607], [6.035, 0.079, 18.961], [8.758, 0.751, 20.535], [7.32, 2.728, 24.615], [7.322, 9.419, 23.083], [9.07, 3.057, 22.799], [5.955, 10.257, 16.932], [9.072, 8.303, 22.799], [0.322, 9.418, 23.084], [7.317, 0.286, 24.557], [5.553, 3.0, 19.355], [5.496, 1.113, 20.661], [7.808, 9.537, 16.696], [9.069, 1.582, 24.185], [5.571, 3.056, 22.801], [1.995, 1.098, 20.459], [5.574, 5.585, 22.609], [0.109, 1.46, 20.748], [0.591, 6.205, 15.936], [5.602, 5.337, 20.421], [4.841, 5.28, 18.414], [3.824, 0.283, 24.556], [2.074, 3.054, 22.796], [0.323, 2.726, 24.608], [3.852, 7.084, 18.151], [5.57, 0.334, 22.597], [3.823, 7.978, 24.613], [7.474, 9.575, 20.928], [2.073, 8.303, 22.799], [7.189, 6.799, 20.127], [5.574, 6.832, 24.196], [4.475, 9.658, 20.85], [9.313, 8.411, 16.263], [5.571, 1.579, 24.186], [6.065, 7.13, 15.093], [1.518, 4.853, 18.302], [0.315, 0.286, 24.556], [10.124, 5.235, 17.442], [2.002, 3.147, 19.794], [1.98, 5.11, 20.385], [7.309, 1.809, 21.142], [0.069, 9.19, 20.846], [9.012, 4.164, 16.137], [7.32, 5.536, 24.573], [9.072, 6.834, 24.195], [3.82, 2.726, 24.615], [3.823, 4.17, 23.09], [2.07, 0.331, 22.603], [3.812, 4.593, 21.009], [3.823, 5.536, 24.565], [5.77, 9.861, 14.843], [3.876, 0.227, 16.819], [1.926, 1.416, 18.335], [9.043, 1.638, 16.089], [0.282, 4.467, 12.688], [8.416, 7.869, 14.41], [2.159, 7.028, 15.421], [0.526, 3.035, 17.144], [7.55, 5.613, 15.304], [2.535, 8.381, 16.785], [3.356, 6.09, 16.439], [0.702, 8.313, 19.385], [3.728, 1.792, 21.019], [2.17, 9.708, 19.202], [0.162, 4.688, 20.994], [6.557, 8.451, 13.952], [1.017, 0.634, 16.002], [0.418, 8.502, 14.787], [5.125, 4.72, 14.041], [3.29, 3.214, 17.264], [5.289, 8.419, 17.885], [5.108, 3.482, 17.665], [2.179, 10.318, 17.28], [6.42, 3.838, 12.535], [6.615, 4.275, 16.778], [8.554, 1.633, 18.673], [8.091, 2.801, 17.324]]}, "structure_after_r2SCAN": {"cell_angstrom": [10.5, 10.5, 30.0], "elements": "O O Si O O O O Si O O O Si O O O Si O Si Si O O O O O O O Si O Si Si O O O Si O O Si O Si O Si O O O O Si O O Si O Si O O O O Si O O Si O O Si Si O O Si Si O Si Si O O O Hf O Hf O Hf Hf Hf Hf Hf O O O O O Hf O O O O O O O Hf O Hf O Hf O Hf O O Hf O Hf O Hf O O O Hf O O O O Hf O O O O O Hf O Hf Hf O O O Hf O Hf O O O O Hf O Hf O O O O O O O O O Ta O Lu O O Ta O O O Ta O O O O O Ta Ta Lu O O Ta", "tags": "01110110011110011111010011011001010100000110011000001100011110110000110111122212122222121112121122212221112212111122212212121121121111112222212111111111111111111111111111", "positions_angstrom": [[8.967, 6.445, 8.425], [7.906, 9.64, 12.702], [3.062, 3.242, 11.615], [5.015, 6.962, 9.841], [9.405, 0.626, 8.311], [8.194, 4.637, 13.194], [9.384, 4.866, 10.651], [9.169, 3.607, 6.556], [5.308, 5.463, 5.598], [2.26, 2.489, 12.798], [6.159, 1.313, 17.154], [1.743, 2.564, 18.29], [5.845, 0.129, 11.405], [7.286, 8.563, 8.189], [1.901, 3.538, 7.838], [0.0, 1.501, 15.994], [8.412, 0.464, 10.591], [2.072, 4.379, 9.179], [9.654, 10.438, 9.73], [2.639, 9.363, 9.763], [4.008, 9.13, 7.678], [3.658, 4.722, 9.374], [6.119, 5.39, 8.03], [0.86, 5.498, 9.099], [3.142, 0.462, 11.498], [8.721, 6.145, 16.697], [3.455, 10.267, 8.674], [6.369, 5.268, 11.126], [1.857, 10.049, 11.014], [6.698, 5.622, 6.478], [3.082, 10.198, 5.516], [0.571, 0.354, 10.404], [2.336, 0.606, 7.85], [1.287, 3.353, 13.771], [7.866, 4.524, 6.131], [0.482, 2.308, 14.68], [9.377, 0.523, 6.684], [7.292, 7.122, 6.123], [1.704, 3.716, 6.236], [3.676, 7.601, 5.382], [1.979, 0.696, 6.255], [1.236, 9.158, 12.202], [5.9, 7.69, 12.341], [3.804, 6.419, 7.562], [4.608, 0.813, 9.196], [3.806, 5.015, 13.794], [7.352, 1.872, 12.544], [8.884, 2.026, 6.232], [8.414, 7.812, 9.1], [9.402, 3.874, 8.142], [4.685, 5.792, 8.753], [0.396, 0.261, 6.107], [1.953, 3.379, 10.454], [2.454, 4.294, 14.516], [2.661, 4.949, 5.673], [9.754, 5.168, 9.046], [0.123, 4.007, 5.874], [9.812, 6.658, 12.575], [7.412, 0.44, 11.856], [3.35, 6.544, 14.082], [7.621, 7.464, 10.452], [7.172, 8.71, 6.555], [9.492, 5.067, 12.289], [4.526, 2.506, 11.277], [8.358, 9.813, 6.186], [4.127, 9.036, 6.061], [3.829, 6.07, 5.98], [2.122, 2.226, 5.679], [6.201, 6.847, 10.968], [4.571, 0.904, 10.849], [5.762, 9.239, 5.889], [9.632, 8.814, 9.498], [9.885, 6.204, 19.169], [8.633, 4.947, 20.555], [8.647, 3.759, 18.802], [3.652, 8.826, 23.273], [0.151, 4.944, 24.753], [1.899, 0.989, 24.376], [10.356, 8.327, 13.378], [7.148, 3.582, 23.283], [5.728, 8.092, 20.133], [1.901, 6.241, 24.381], [8.89, 4.992, 22.801], [7.152, 7.389, 24.807], [8.888, -0.259, 22.79], [0.15, 7.387, 24.803], [4.467, 6.521, 20.327], [0.15, 3.578, 23.278], [1.986, 6.42, 19.811], [-0.044, 8.688, 17.937], [7.152, 3.822, 21.177], [5.403, 7.711, 22.992], [3.635, 4.647, 12.204], [1.899, 4.991, 22.797], [5.689, -0.433, 19.172], [8.575, 0.162, 20.71], [7.148, 2.136, 24.805], [7.15, 8.828, 23.273], [8.897, 2.465, 22.989], [5.656, 9.71, 17.191], [8.899, 7.711, 22.989], [0.149, 8.826, 23.274], [7.144, -0.306, 24.747], [5.406, 2.394, 19.569], [5.308, 0.571, 20.895], [7.478, 8.866, 17.399], [8.896, 0.991, 24.375], [5.398, 2.465, 22.991], [1.852, 0.478, 20.618], [5.401, 4.993, 22.799], [-0.039, 0.779, 20.919], [0.688, 5.315, 15.989], [5.435, 4.778, 20.657], [4.674, 4.678, 18.674], [3.652, -0.308, 24.746], [1.902, 2.462, 22.986], [0.15, 2.135, 24.798], [3.653, 6.477, 18.393], [5.397, -0.258, 22.787], [3.65, 7.386, 24.803], [7.274, 9.018, 21.092], [1.9, 7.712, 22.989], [7.03, 6.234, 20.294], [5.402, 6.24, 24.386], [4.256, 9.08, 21.072], [9.003, 8.082, 16.645], [5.398, 0.987, 24.376], [6.822, 6.886, 14.867], [1.419, 4.278, 18.472], [0.142, -0.306, 24.746], [10.022, 4.688, 17.517], [1.793, 2.509, 19.941], [1.815, 4.468, 20.587], [7.165, 1.246, 21.313], [-0.084, 8.467, 21.044], [8.868, 3.59, 16.253], [7.147, 4.945, 24.763], [8.899, 6.242, 24.385], [3.647, 2.134, 24.805], [3.65, 3.578, 23.28], [1.897, -0.261, 22.793], [3.651, 3.981, 21.204], [3.65, 4.944, 24.755], [5.819, 9.514, 15.024], [3.606, -0.56, 16.841], [1.793, 0.799, 18.437], [8.938, 1.112, 16.162], [0.294, 4.273, 12.895], [8.773, 8.653, 14.716], [2.114, 6.407, 15.621], [0.407, 2.483, 17.266], [7.379, 4.931, 15.36], [2.215, 7.609, 17.248], [3.55, 5.612, 16.587], [0.583, 7.715, 19.55], [3.536, 1.232, 21.251], [1.99, 9.128, 19.386], [-0.022, 4.121, 21.162], [6.806, 8.469, 13.892], [0.838, 0.098, 16.065], [0.873, 7.83, 14.953], [5.283, 4.457, 14.186], [3.173, 2.616, 17.437], [5.049, 7.85, 18.108], [4.978, 2.928, 17.896], [1.89, 9.682, 17.411], [6.347, 3.702, 12.398], [6.485, 3.716, 16.993], [8.427, 1.045, 18.808], [7.958, 2.219, 17.475]]}, "run_times": ["melt and quench of 2 cells with the learned potential PET-MAD, 64 runs (170 atoms): 3,289 to 6,056 s each on 4 vCPUs (AMD EPYC, Intel Xeon).", "r²SCAN relaxation, 127 runs (170 atoms): 133 to 1,243 s each on 16 vCPUs (AMD EPYC, Intel Xeon).", "HSE06 single point, 4 runs (170 atoms): 658 to 1,104 s each on 16 vCPUs (AMD EPYC, Intel Xeon)."]}